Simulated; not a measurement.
{"formula": "Ag2Ta2O3F6", "space_group": "P2_12_12_1", "property": "electric field gradients and quadrupole couplings", "method": {"name": "r²SCAN", "program": "dft", "known_error": "In our tests on 74 crystals, 83 quadrupole couplings of various elements lay typically 10% from the measured ones, and within 25% four times in five, though small ones can be far off."}, "notes": ["The gradients are for atoms at rest. Vzz is the tensor's principal value of largest size. A coupling is the size of eQVzz/h, for the isotope's tabulated quadrupole moment Q (Stone, IAEA, INDC(NDS)-0833, 2021). A site's number counts its element's sites in the structure's order.", "Spin–orbit coupling is left out, which can move the gradients at and beside Ta. In our tests it moved some heavy elements' by next to nothing, and Bi's in Bi₂Se₃ by over half.", "The remaining notes are on the crystal's structure and ground state.", "r²SCAN puts Cu's and Ag's filled d levels too high, so such a compound's gap is typically 1 to 2 eV too narrow, and can close.", "With spin–orbit coupling a gap in r²SCAN is usually too narrow, so it needn't be nearer the real one than the gap without."], "caution": "Some of these results are doubtful; see the notes after them.", "values": {"sites": {"Ag1": {"Vzz_1e21_V_per_m2": 6.7, "asymmetry": 0.56}, "Ag2": {"Vzz_1e21_V_per_m2": 5.68, "asymmetry": 0.4}, "Ta1": {"Vzz_1e21_V_per_m2": 6.81, "asymmetry": 0.25, "isotope": "181Ta", "quadrupole_coupling_size_MHz": 522, "highest_NQR_line_MHz": 111}, "Ta2": {"Vzz_1e21_V_per_m2": 1.79, "asymmetry": 0.56, "isotope": "181Ta", "quadrupole_coupling_size_MHz": 137, "highest_NQR_line_MHz": 28.4}, "O1": {"Vzz_1e21_V_per_m2": 1.38, "asymmetry": 0.56, "Vzz_axis": "towards a neighbouring Ta", "isotope": "17O", "quadrupole_coupling_size_MHz": 0.855, "highest_NQR_line_MHz": 0.243}, "O2": {"Vzz_1e21_V_per_m2": -1.71, "asymmetry": 0.88, "Vzz_axis": "at 90° to its shortest bond (to Ta)", "isotope": "17O", "quadrupole_coupling_size_MHz": 1.06, "highest_NQR_line_MHz": 0.286}, "O3": {"Vzz_1e21_V_per_m2": 1.35, "asymmetry": 0.72, "Vzz_axis": "at 14° to its shortest bond (to Ta)", "isotope": "17O", "quadrupole_coupling_size_MHz": 0.834, "highest_NQR_line_MHz": 0.231}, "F1": {"Vzz_1e21_V_per_m2": 6.08, "asymmetry": 0.5}, "F2": {"Vzz_1e21_V_per_m2": 4.24, "asymmetry": 0.55}, "F3": {"Vzz_1e21_V_per_m2": 6.53, "asymmetry": 0.2}, "F4": {"Vzz_1e21_V_per_m2": 5.43, "asymmetry": 0.22}, "F5": {"Vzz_1e21_V_per_m2": 4.94, "asymmetry": 0.27}, "F6": {"Vzz_1e21_V_per_m2": 4.91, "asymmetry": 0.6}}}, "structure": {"cell": {"a": 5.619, "b": 9.096, "c": 14.398}, "sites": [["Ag", "4a", -0.0346, 0.1841, 0.4024], ["Ag", "4a", 0.0373, 0.5664, 0.8281], ["Ta", "4a", 0.0548, 0.02, 0.9493], ["Ta", "4a", 0.0541, 0.273, 0.1537], ["O", "4a", -0.0602, 0.6789, 0.4638], ["O", "4a", 0.1557, 0.9308, 0.3868], ["O", "4a", 0.1621, 0.6077, 0.6348], ["F", "4a", 0.0366, 0.8304, 0.8835], ["F", "4a", 0.0568, 0.3512, 0.2832], ["F", "4a", 0.2462, 0.1157, 0.2056], ["F", "4a", 0.2222, 0.6656, 0.3022], ["F", "4a", 0.2509, 0.902, 0.0393], ["F", "4a", 0.214, 0.4319, 0.4789]], "relaxed_in": "r²SCAN", "starting_structure": "a guess, made by putting other elements into another crystal's structure, and relaxing or resizing it with learned potentials"}, "ground_state": {"method": "r²SCAN", "program": "dft", "energy_above_hull_meV_per_atom": 0, "magnetic_order": "none"}, "notes_on_the_results": {"notes": ["By Löwdin's projections, O1's p orbital along the axis of Vzz holds 1.61 electrons, and the two across it 1.66 each on average; O2's p orbital along the axis of Vzz holds 1.68 electrons, and the two across it 1.64 each on average; O3's p orbital along the axis of Vzz holds 1.61 electrons, and the two across it 1.67 each on average. These counts move charge from anions to cations, so they compare only between sites with like neighbours, and to about 0.03 electron. In our tests an imbalance of under 0.2 electron followed the gradient poorly.", "Where the asymmetry is near 1, Vzz's sign and axis say little.", "The remaining notes are on the crystal's structure and ground state.", "The crystal's relaxation moved far from the starting structure.", "The ground state's band edges weren't searched for again with spin–orbit coupling, so its gap with that may be too wide."]}, "run_times": {"this_property": ["r²SCAN single point with electric field gradients (52 atoms, 60 k-points): 48 s on 16 vCPUs (Intel Xeon).", "r²SCAN single point (52 atoms, 60 k-points): 1.8 min on 16 vCPUs (Intel Xeon).", "Together these used 41 vCPU-minutes."]}}